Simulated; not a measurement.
{"material": "amorphous SiO₂/largely crystalline HfO₂ with an oxide layer of 50% Pr and 50% W", "family": "dipole layers between amorphous silica and largely crystalline hafnia", "design": {"dopant": "Pr", "codopant": "W", "share": 50}, "added_cations_1e14_per_cm2": {"Pr": 3.63, "W": 3.63}, "method": "Learned potentials made this structure. NEP89 quenched the two films, and PET-MAD relaxed them, and then, with every mass set to 25 u, melted the middle of the stack at 5000 K, held it at 3200 K for 4.5 ps, cooled it to 1400 K in 9 ps and then to 100 K, and relaxed it. r²SCAN in our DFT code at 500 eV (PAW, Γ point, dipole correction) then relaxed it for up to 12 steps, towards 0.12 eV/Å. Atoms tagged 0 stayed where the potentials put them, and those tagged 2 moved as one body. The undoped stacks' and crystalline oxides' values were calculated beforehand in our DFT code, with the same PAW files. A threshold shift is the vacuum step of a blank, which is the same stack with a layer of HfO₂, less this stack's. The learned potential is poor for open 4f shells, so it melted La in place of Pr, and only the DFT relaxation tells the two apart. There Pr is trivalent, with its 4f electrons held in the core, so their levels are left out of the gap.", "check_against_measurements": "This method missed its check: for six elements, differences between mean shifts were 0.32 V off, where 0.25 was allowed and predicting no change gives 0.44. That supports a large change's direction, and not its size. The other quantities are unchecked. No measured shift was compared for Pr. No measured shift was compared for W.", "limits": "There is no silicon channel, gate metal or fixed charge, and the layer was put at the interface by hand. The potentials have no explicit long-range electrostatics. PET-MAD's energies favour large dipoles more than r²SCAN's do, so it probably exaggerates differences between layers. The slab's free faces can set its gap. The melt's height is fixed by an assumed volume for each oxide, which the added thickness mostly repeats.", "note": "This is one small glass. Its step scatters from glass to glass by 0.6 to 1.2 V, depending on the layer, so only the mean of many is a prediction. A state's shares are as our DFT code divides it among the atoms, and another division would give other shares.", "caution": "Some of these results are doubtful; see the notes after them.", "zero_of_the_shifts": "The blank only adds HfO₂ to HfO₂, which should shift nothing, yet its vacuum step lies 0.26 ± 0.05 V from that of the stack with no layer, for an unknown cause. So the zero of these shifts is unsure by about that much, and those from the blank were mostly more negative than the measured ones.", "threshold_shift_of_all_cells_V": {"mean": -0.408, "standard_error": 0.081, "cells": 127, "mean_from_the_stack_with_no_layer": -0.145}, "r2SCAN": {"vacuum_step_hafnia_less_silica_eV": -1.705, "slab_gap_eV": 3.538, "highest_filled_state_shares": {"Si": 0.0, "O": 0.95, "Hf": 0.05, "Pr": 0.0, "W": 0.0}, "lowest_empty_state_shares": {"Si": 0.0, "O": 0.38, "Hf": 0.05, "Pr": 0.03, "W": 0.54}, "threshold_shift_V": -0.227, "largest_force_left_eV_per_angstrom": 0.335, "dopants": {"Pr": {"effective_coordination_number": 5.77, "oxygen_bond_angstrom": 2.42, "share_of_its_oxygens_on_Si": 0.32, "share_of_its_oxygens_on_Hf": 0.41}, "W": {"effective_coordination_number": 4.4, "oxygen_bond_angstrom": 1.834, "share_of_its_oxygens_on_Si": 0.11, "share_of_its_oxygens_on_Hf": 0.47}}, "Si_O_Si_bridges": 45, "oxygens_on_one_Si": 6, "O_O_bonds": 0}, "structure_from_the_learned_potentials": {"cell_angstrom": [10.5, 10.5, 30.0], "elements": "Si O O O O Si Si O O O Si O Si O O Si Si O Si Si O O O O O O O Si O O Si O O O O O O O Si O Si Si O O Si O Si O O O O Si O O O O Si O O O Si O O Si O O Si O O Si Si Si O Hf Hf O O O O O O O O Hf O Hf O O O O O Hf O Hf O Hf O O O O O Hf Hf O O Hf Hf O O O O O Hf Hf O O O O Hf Hf O O O O Hf Hf O O O O Hf Hf O O Hf Hf O Hf Hf O O O Hf O O O O O O Pr O O O O O O O Pr W Pr O W W O O W O O Pr O", "tags": "00000101101101110010101010110010110000110110010101101101111000011010010022122212111111222121212112212111221211122211112212211211122222211221221111111111111111111111111111", "positions_angstrom": [[2.89, 8.423, 5.705], [7.888, 6.806, 6.053], [8.286, 2.009, 7.031], [9.665, 8.575, 5.557], [4.387, 8.602, 5.13], [8.944, 1.491, 12.486], [6.776, 9.222, 8.586], [4.021, 2.921, 9.886], [0.215, 5.176, 12.627], [8.072, 8.752, 7.722], [9.524, 2.371, 14.587], [1.932, 3.532, 11.167], [1.938, 3.24, 6.772], [7.518, 10.074, 9.813], [0.272, 5.05, 10.047], [9.357, 5.766, 9.786], [1.843, 8.073, 8.246], [3.144, 2.26, 6.292], [10.205, 8.543, 11.104], [1.388, 6.0, 6.247], [6.313, 2.601, 10.611], [4.971, 0.527, 5.54], [0.282, 3.37, 14.498], [1.742, 9.541, 5.348], [8.238, 4.948, 10.617], [8.966, 5.626, 8.241], [9.608, 7.324, 10.212], [10.484, 4.969, 14.214], [0.643, 9.047, 7.705], [0.4, 2.81, 6.468], [0.275, 0.872, 10.005], [2.182, 4.626, 6.009], [3.866, 8.115, 11.703], [6.883, 7.554, 15.433], [7.006, 9.18, 5.295], [5.868, 2.868, 5.984], [1.496, 6.551, 7.778], [10.315, 5.756, 5.949], [2.405, 7.616, 11.278], [5.737, 8.353, 9.593], [8.16, 8.385, 6.128], [7.578, 9.762, 11.444], [7.548, 0.71, 12.202], [10.125, 0.452, 6.077], [8.85, 5.644, 6.618], [1.84, 1.336, 10.019], [0.329, 9.528, 6.167], [2.226, 8.139, 9.763], [4.987, 1.571, 8.043], [9.863, 1.591, 11.158], [1.019, 8.143, 11.989], [9.874, 1.693, 7.049], [0.155, 9.795, 10.196], [4.628, 0.007, 10.906], [2.157, 7.042, 5.27], [8.956, 9.086, 11.964], [5.063, 8.96, 10.975], [5.34, 5.317, 10.547], [9.786, 0.936, 13.806], [5.635, 9.435, 7.46], [4.702, 1.822, 6.451], [6.578, 3.609, 8.346], [3.113, 8.473, 7.322], [1.187, 4.948, 11.368], [2.926, 1.198, 17.107], [1.97, 3.516, 8.357], [2.41, 2.843, 9.771], [10.328, 1.296, 8.534], [8.047, 4.34, 6.154], [5.52, 2.665, 9.196], [7.188, 3.207, 6.876], [5.518, 9.542, 5.846], [3.546, 2.107, 23.043], [0.046, 0.636, 24.436], [1.795, 7.47, 19.571], [7.042, 2.106, 23.047], [5.291, 4.594, 24.813], [5.297, 7.035, 24.863], [5.385, 0.48, 20.355], [5.298, 9.843, 24.809], [7.022, 8.657, 19.136], [5.856, 3.745, 12.956], [0.156, 0.849, 18.615], [3.668, 10.033, 20.67], [9.008, 2.377, 16.094], [10.444, 4.361, 20.625], [0.043, 4.634, 22.856], [0.04, 7.358, 23.05], [0.051, 9.885, 22.851], [3.378, 6.276, 20.297], [1.799, 9.84, 24.807], [5.281, 7.099, 19.698], [3.543, 4.635, 22.857], [3.674, 4.287, 20.632], [0.044, 2.109, 23.049], [7.1, 4.355, 20.59], [2.126, 0.766, 20.139], [3.544, 7.355, 23.053], [8.792, 4.594, 24.811], [7.012, 4.378, 16.818], [7.048, 7.353, 23.044], [1.779, 2.171, 18.511], [8.828, 7.24, 19.715], [0.298, 6.321, 20.318], [1.798, 1.782, 24.859], [3.547, 0.636, 24.434], [3.699, 7.813, 16.838], [8.79, 7.038, 24.87], [5.266, 8.54, 21.228], [8.02, 9.753, 16.734], [7.109, 2.943, 19.09], [3.55, 9.88, 22.852], [7.044, 5.888, 24.44], [8.792, 3.224, 23.338], [2.114, 7.002, 17.679], [10.493, 8.614, 19.223], [8.798, 5.17, 19.46], [1.801, 3.582, 21.124], [7.043, 0.638, 24.438], [8.794, 8.474, 23.335], [7.01, 6.436, 20.524], [1.792, 4.59, 24.811], [8.798, 9.847, 24.803], [8.801, 3.396, 21.27], [5.517, 3.452, 17.898], [1.794, 8.471, 23.335], [1.833, 8.845, 21.135], [3.644, 8.661, 19.102], [3.577, 3.1, 18.994], [5.292, 1.787, 24.866], [5.293, 3.226, 23.338], [5.297, 8.472, 23.336], [1.788, 7.032, 24.865], [7.045, 9.884, 22.855], [0.039, 5.886, 24.441], [7.012, 9.909, 20.777], [5.35, 3.44, 21.3], [1.795, 3.224, 23.336], [3.541, 5.886, 24.443], [5.346, 4.983, 19.34], [8.792, 1.786, 24.865], [7.045, 4.631, 22.856], [0.155, 10.238, 20.342], [8.431, 7.124, 17.653], [5.603, 1.49, 17.179], [3.016, 3.8, 14.089], [4.554, 1.006, 14.628], [8.708, 8.539, 21.25], [2.386, 6.022, 11.401], [6.249, 5.299, 14.847], [1.91, 3.655, 16.796], [3.165, 9.456, 15.886], [6.868, 6.082, 12.664], [3.747, 6.364, 15.439], [8.534, 2.87, 13.292], [4.465, 4.128, 16.294], [1.162, 5.668, 15.106], [9.286, 4.724, 17.132], [4.321, 0.415, 16.266], [4.76, 1.788, 12.265], [9.046, 5.322, 14.84], [2.78, 4.654, 15.567], [6.599, 4.751, 11.544], [5.396, 9.408, 16.825], [5.48, 7.101, 17.681], [7.084, 8.285, 17.012], [8.675, 0.439, 20.29], [0.278, 3.513, 18.839], [8.362, 1.21, 18.036], [6.343, 8.908, 12.008]]}, "structure_after_r2SCAN": {"cell_angstrom": [10.5, 10.5, 30.0], "elements": "Si O O O O Si Si O O O Si O Si O O Si Si O Si Si O O O O O O O Si O O Si O O O O O O O Si O Si Si O O Si O Si O O O O Si O O O O Si O O O Si O O Si O O Si O O Si Si Si O Hf Hf O O O O O O O O Hf O Hf O O O O O Hf O Hf O Hf O O O O O Hf Hf O O Hf Hf O O O O O Hf Hf O O O O Hf Hf O O O O Hf Hf O O O O Hf Hf O O Hf Hf O Hf Hf O O O Hf O O O O O O Pr O O O O O O O Pr W Pr O W W O O W O O Pr O", "tags": "00000101101101110010101010110010110000110110010101101101111000011010010022122212111111222121212112212111221211122211112212211211122222211221221111111111111111111111111111", "positions_angstrom": [[2.89, 8.423, 5.705], [7.888, 6.806, 6.053], [8.286, 2.009, 7.031], [9.665, 8.575, 5.557], [4.387, 8.602, 5.13], [9.306, 1.44, 12.524], [6.776, 9.222, 8.586], [4.094, 3.128, 9.74], [0.687, 5.058, 12.755], [8.072, 8.752, 7.722], [10.396, 1.958, 14.538], [2.046, 3.523, 11.117], [1.938, 3.24, 6.772], [7.55, 10.121, 9.785], [0.334, 5.105, 10.118], [9.437, 5.797, 9.755], [1.843, 8.073, 8.246], [3.144, 2.26, 6.292], [10.24, 8.546, 11.078], [1.388, 6.0, 6.247], [6.345, 2.54, 10.608], [4.971, 0.527, 5.54], [1.152, 2.898, 14.214], [1.742, 9.541, 5.348], [8.315, 4.972, 10.58], [8.966, 5.626, 8.241], [9.669, 7.372, 10.108], [11.517, 4.541, 14.236], [0.643, 9.047, 7.705], [0.4, 2.81, 6.468], [0.388, 0.922, 9.974], [2.182, 4.626, 6.009], [3.868, 8.274, 11.708], [8.159, 6.934, 15.456], [7.006, 9.18, 5.295], [5.868, 2.868, 5.984], [1.496, 6.551, 7.778], [10.315, 5.756, 5.949], [2.454, 7.667, 11.248], [5.76, 8.422, 9.659], [8.16, 8.385, 6.128], [7.663, 9.849, 11.405], [7.853, 0.784, 12.215], [10.125, 0.452, 6.077], [8.85, 5.644, 6.618], [1.956, 1.332, 9.915], [0.329, 9.528, 6.167], [2.233, 8.223, 9.752], [4.987, 1.571, 8.043], [10.051, 1.744, 11.127], [1.029, 8.082, 11.966], [9.874, 1.693, 7.049], [0.184, 9.864, 10.267], [4.544, 0.167, 10.791], [2.157, 7.042, 5.27], [8.928, 8.984, 11.92], [5.017, 9.153, 10.945], [5.39, 5.355, 10.916], [10.318, 0.641, 13.556], [5.635, 9.435, 7.46], [4.702, 1.822, 6.451], [6.578, 3.609, 8.346], [3.113, 8.473, 7.322], [1.39, 4.96, 11.319], [4.037, 0.471, 17.206], [1.97, 3.516, 8.357], [2.527, 2.848, 9.726], [10.328, 1.296, 8.534], [8.047, 4.34, 6.154], [5.548, 2.653, 9.2], [7.188, 3.207, 6.876], [5.518, 9.542, 5.846], [4.794, 1.244, 23.05], [1.293, -0.226, 24.444], [3.048, 6.635, 19.554], [8.289, 1.243, 23.055], [6.539, 3.731, 24.82], [6.544, 6.172, 24.871], [6.588, -0.336, 20.439], [6.545, 8.98, 24.816], [8.188, 7.833, 19.198], [6.496, 3.494, 13.018], [1.441, -0.075, 18.745], [4.902, 9.171, 20.716], [10.23, 1.769, 16.106], [11.674, 3.512, 20.642], [1.29, 3.771, 22.863], [1.288, 6.495, 23.058], [1.299, 9.022, 22.859], [4.613, 5.457, 20.3], [3.046, 8.978, 24.814], [6.515, 6.292, 19.678], [4.791, 3.772, 22.865], [4.923, 3.481, 20.632], [1.292, 1.246, 23.057], [8.327, 3.535, 20.59], [3.371, -0.059, 20.294], [4.792, 6.492, 23.061], [10.04, 3.731, 24.819], [8.181, 3.665, 16.85], [8.296, 6.491, 23.052], [3.001, 1.301, 18.764], [10.043, 6.433, 19.711], [1.613, 5.43, 20.272], [3.046, 0.919, 24.867], [4.794, -0.227, 24.442], [4.911, 7.059, 16.792], [10.038, 6.175, 24.878], [6.493, 7.694, 21.252], [9.205, 9.087, 16.921], [8.361, 2.188, 19.035], [4.798, 9.017, 22.86], [8.292, 5.025, 24.447], [10.04, 2.361, 23.346], [3.363, 6.223, 17.65], [11.723, 7.743, 19.237], [10.044, 4.384, 19.554], [3.039, 2.695, 21.07], [8.291, -0.224, 24.446], [10.041, 7.611, 23.343], [8.226, 5.621, 20.544], [3.039, 3.727, 24.819], [10.046, 8.984, 24.811], [10.024, 2.552, 21.282], [6.716, 2.707, 17.839], [3.041, 7.608, 23.343], [3.053, 7.976, 21.157], [4.877, 7.849, 19.128], [4.786, 2.348, 18.975], [6.54, 0.924, 24.873], [6.541, 2.363, 23.345], [6.545, 7.609, 23.344], [3.036, 6.17, 24.873], [8.292, 9.021, 22.862], [1.287, 5.023, 24.449], [8.21, 9.105, 20.797], [6.586, 2.613, 21.3], [3.042, 2.361, 23.343], [4.789, 5.023, 24.45], [6.576, 4.182, 19.349], [10.04, 0.924, 24.872], [8.293, 3.769, 22.864], [1.321, 9.296, 20.447], [9.592, 6.37, 17.703], [6.744, 0.751, 17.192], [3.986, 2.84, 14.104], [5.596, 0.369, 14.706], [10.014, 7.75, 21.252], [2.554, 6.071, 11.25], [7.472, 4.66, 14.897], [3.005, 3.153, 16.772], [4.325, 8.729, 15.907], [7.233, 5.952, 12.828], [4.989, 5.626, 15.401], [9.112, 2.657, 13.641], [5.637, 3.368, 16.196], [2.454, 5.024, 14.824], [10.418, 3.958, 17.257], [5.43, -0.292, 16.317], [5.284, 1.501, 12.502], [10.251, 4.874, 15.164], [3.936, 3.923, 15.485], [6.795, 4.726, 11.644], [6.554, 8.683, 16.883], [6.696, 6.33, 17.653], [8.263, 7.598, 17.065], [9.876, -0.384, 20.314], [1.38, 2.556, 18.869], [9.781, 0.534, 18.111], [6.277, 9.297, 12.04]]}, "notes_on_the_results": {"known_limit": "Where our DFT code holds a lanthanide's 4f shell in the core, it uses pslibrary's PAW files with an added f projector. That projector was set by agreement with VASP, so a repeat in VASP isn't wholly independent. "}, "run_times": ["melt and quench of 2 cells with the learned potential PET-MAD, 64 runs (170 atoms): 2,576 to 5,684 s each on 4 vCPUs (AMD EPYC, Intel Xeon).", "r²SCAN relaxation in our DFT code, 128 runs (170 atoms): 158 to 1,750 s each on 16 vCPUs (AMD EPYC, Intel Xeon).", "HSE06 single point in our DFT code, 4 runs (170 atoms): 580 to 999 s each on 16 vCPUs (AMD EPYC, Intel Xeon)."]}